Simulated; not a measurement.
{"formula": "YZrP2", "space_group": "P4/mmm", "property": "orbital make-up of the electronic states", "method": {"name": "r²SCAN, with Löwdin's projections of the states", "program": "our DFT code", "known_error": "In our tests on 61 crystals, our DFT code and VASP agreed within 0.05 eV on a centre and 1 point on a share nine times in ten, but another choice of orbitals often changes a share by 10 to 60% of itself, and typically moves a centre by 0.1 eV, or by 0.3 for an early metal's d and 0.7 for a metal's p."}, "notes": ["Our DFT code projects the states on free atoms' orbitals, made orthogonal by Löwdin's method, and our own script averages over energy, so counts and shares are approximate.", "A shell's centre is the mean energy of the middle 80% of its filled states, over all its element's atoms, and its marks are the means around their 10% and 90% points. Its count includes its share of the bonds, so a formally empty shell has one too.", "Energies are from the Fermi level, and states are counted down to −17 eV. A shell may have gaps between its marks, so its centre is a mean and needn't be a level. Weight in a distant band can pull a mark far out, and the centre too.", "Densities of states are of both spins, and are converged to about 5%, except beside narrow peaks and in dips. Those at the Fermi level are averaged over about 0.1 eV, so beside a steep edge they take in its tail.", "The rest of the states lies in shells that aren't named, such as most elements' outer s, or in no orbital, as between the atoms. Most metals' empty p shells aren't projected on, so their neighbours' counts and shares take in part of that weight.", "The d shell of Y is wide enough to take in part of the neighbours' states, so its weight in the filled states and at the Fermi level can be too high."], "structure": {"cell": {"a": 3.872, "c": 5.452}, "sites": [["Y", "1a", 0, 0, 0], ["Zr", "1d", 0.5, 0.5, 0.5], ["P", "1b", 0, 0, 0.5], ["P", "1c", 0.5, 0.5, 0]], "relaxed_in": "r²SCAN", "starting_structure": "a calculated one from the Alexandria database"}, "values": {"filled_shells": {"Y 4d": {"electrons_per_atom": 2.2, "centre_eV": null, "lower_mark_eV": null, "upper_mark_eV": -1.5}, "Zr 4d": {"electrons_per_atom": 2.9, "centre_eV": -3.28, "lower_mark_eV": null, "upper_mark_eV": -0.6}, "P 3p": {"electrons_per_atom": 3.9, "centre_eV": -3.5, "lower_mark_eV": -4.9, "upper_mark_eV": -2.1}}, "states_at_the_fermi_level_per_eV_per_atom": 0.32, "mean_states_per_eV_per_atom_in_ranges_from_the_fermi_level": {"−1.5 to 0 eV": 0.18, "−0.3 to 0 eV": 0.28, "0 to 0.3 eV": 0.38, "0 to 1.5 eV": 0.6}, "shares_at_the_fermi_level_percent": {"Zr 4d": 55, "Y 4d": 22, "P 3p": 17, "the rest": 6}, "states_at_the_fermi_level_per_eV_per_atom_of_its_element": {"Y 4d": 0.29, "Zr 4d": 0.71, "P 3p": 0.11}}, "ground_state": {"method": "r²SCAN", "program": "our DFT code", "energy_above_hull_meV_per_atom": 67, "magnetic_order": "none"}, "notes_on_the_results": {"notes": ["Part of Y 4d lies far down, among the s bands, which pull its lower mark down to −10.2 eV, and can pull its centre too, which comes out at −3.96 eV, so neither is given as a value.", "Part of Zr 4d lies far down, among the s bands, which pull its lower mark down to −7.7 eV, so that isn't given as a value.", "Within 1.5 eV of the Fermi level the density of states, per eV and atom and averaged over about 0.1 eV, is highest (0.90) at the upper end of that range. Within 1.5 eV of the Fermi level it is lowest (0.11) at −1.40 eV."]}, "run_times": {"this_property": ["Our DFT code, r²SCAN single point with density of states (4 atoms, 567 k-points, 3,468-point k-mesh for the density of states): 14 s on 4 vCPUs (AMD EPYC)."]}}